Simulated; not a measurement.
{"property": "hyperfine couplings of a paramagnetic defect, as ESR and ENDOR would see them", "host": "crystalline InGaZnO₄, with Ga and Zn ordered in rows", "formula": "InGaZnO4", "defect": "Al on a site of Zn next to a vacancy of In", "symbol": "Al_Zn–v_In", "charge": -1, "spin_S": "1/2", "lies_on": "site 2 of In's 2 kinds (6 O at a mean 2.19 Å in the crystal)", "method": "Every coupling is calculated by DFT, and not measured, in the plane-wave PAW program VASP 6.6.1 (a patched build), with the tensors as in Szász, Hornos, Marsman and Gali (Phys. Rev. B 88, 075202). Each is under its method's name: the screened hybrid HSE06; DD-PBE0, an unscreened hybrid with a share of 1/ε∞ = 0.247 of exact exchange (with ε∞ from r²SCAN in our DFT code); the meta-GGA r²SCAN; or the GGA PBEsol. With less exact exchange a trapped carrier tends to spread further. The cell has 168 sites, on r²SCAN's lattice from our DFT code, with the Γ point alone, a cutoff of 405 eV and the PAW files Al_GW, Ga_d_GW, In_d, O and Zn_GW. The starting structure and the spin came from an earlier search over sites, shapes and spins, in r²SCAN and HSE06 in our DFT code. HSE06 relaxed it at that spin, aiming at forces under 0.05 eV/Å. Each method was then made self-consistent at that one structure and spin, from HSE06's orbitals. The contact term includes VASP's perturbative term for the core's polarisation at O, which VASP finds with a GGA's potential in every method. It leaves out the frozen core's polarisation at Al, Ga, In and Zn. The calculation is scalar-relativistic, with no spin–orbit coupling, and so has no g shift and no orbital term. It has no vibrations either. Nuclear spins, moments and abundances are from EasySpin's table, after Stone (IAEA INDC(NDS)-0658 and 0650). For Zn the quadrupole moment is from Stone's later table (INDC(NDS)-0833).", "lab_check": "For nuclei other than transition-metal guests' own, the method passed its check against 73 measured couplings of 45 centres: HSE06's median error in a coupling's size was 7%, with 65 within 30%. DD-PBE0's was 7%, r²SCAN's 10% and PBEsol's 19%. HSE06's median error in 16 measured quadrupole couplings' sizes was 8%, and 58 of 71 centres had the point group of their source's model. Signs weren't checked, and many of the measured values were read from abstracts or from others' tables. Another 8 measured centres have no finished calculation.", "known_error": "In tests in HSE06 on a few centres, the largest coupling of the atom with the most spin changed by up to 7% in a cell twice as large (5 centres, in SiC, AlN, Si₃N₄ and HfO₂), by up to 3% with a higher cutoff and finer grids (9 centres), and by under 1% when relaxed further (10). In the first two of those tests, weaker couplings changed by up to 11% and 6%. All of those were at the Γ point. For five more centres in smaller cells of InGaZnO₄, In₂O₃ and ZnO, three of them at a mean-value point, the higher cutoff and finer grids changed none by over 4%. In narrower gaps the spin reaches further, and the errors are larger: for Se⁺ in Si, in PBEsol, 512 sites on a mesh changed the nearest Si's coupling by about 20%, and a weaker one by over a factor of two. Each PAW file was tested on a few small radicals or free ions, against all-electron X2C in PySCF in the same functional, with the coupling's operator by our own code. Each isotope below has VASP's error in a for the worst test with s-like spin, and for the worst with pure p or d spin, whose a comes from polarisation alone, where there was such a test. Those errors are percentages of the all-electron HSE06 value, and a positive one lies on the side away from zero. With p or d spin, much of r²SCAN's and PBEsol's difference from HSE06 in a is this error in the core's treatment, so b and the atoms' spins compare the functionals more fairly. The field gradients weren't tested in that way. Quadrupole couplings of B, Zn, Ga, Ge and In may be somewhat off. Searching 61 defects again, with three times the random moves, found a lower state at 7 of their 183 stable charges (4%).", "definitions": "Couplings are for H = S·A·I, with the state's whole spin S, and include the sign of the isotope's magnetic moment. The isotropic part a is the contact term. The axial part b is half of the dipolar principal value of largest size, so an axial tensor has a + 2b along its axis and a − b across it. At g = 2, 28.0 MHz splits a line by 1 mT. Vzz is the electric field gradient's principal value of largest size, and η is |Vxx − Vyy|/|Vzz|. In the methods other than HSE06, b and Vzz are from the principal values whose axes lie nearest to HSE06's. An atom's spin is the net spin, in electrons, of all the space that is nearer to it than to any other atom, so a vacancy's is shared among its neighbours. The parts by angular momentum are those within its PAW sphere, which misses much of a diffuse orbital and can take in some of a neighbour's. Places are in Å from the defect's middle. They and the axes are in the Cartesian frame of the primitive cell below. A small v is a vacancy.", "notes": ["The quadrupole coupling of Al may be somewhat too small, through its PAW file."], "structure_in_HSE06": {"in_words": "One Al lies on a 5-fold site of Zn, with 4 O at 1.75 to 1.84 Å. A 6-fold site of In is empty, 3.54 Å from the Al.", "atoms_as_element_x_y_z_spin": ["Al 0.85 0.49 1.47 0.00", "O 1.02 0.59 -0.26 0.00", "O 2.40 -0.37 1.88 0.00", "O 0.87 2.27 1.87 0.00", "O -0.73 -0.42 1.75 0.00", "O 0.89 0.52 3.81 0.00", "O -2.65 -1.53 -2.61 0.93", "O -0.87 -2.59 -0.28 0.01", "O -2.68 0.53 -0.26 0.01", "O -0.82 1.64 -2.66 0.00", "O 1.01 -1.53 -2.68 0.00"]}, "spin_on_all_atoms_by_element": {"HSE06": {"Al": 0.0, "Ga": 0.0, "In": -0.01, "O": 1.01, "Zn": 0.01}, "DD-PBE0": {"Al": 0.0, "Ga": 0.0, "In": -0.01, "O": 1.01, "Zn": 0.01}, "r²SCAN": {"Al": 0.0, "Ga": 0.0, "In": -0.01, "O": 0.99, "Zn": 0.03}, "PBEsol": {"Al": 0.0, "Ga": 0.0, "In": -0.01, "O": 0.95, "Zn": 0.06}}, "isotopes": {"²⁷Al": {"I": "5/2", "γ/2π_MHz/T": 11.103, "Q_barn": 0.1466, "natural_abundance_percent": 100.0, "tests_on_radicals": {"with s-like spin": {"all_electron_a_in_HSE06_MHz": 640, "VASP's_error_percent": {"HSE06": -1, "r²SCAN": -5, "PBEsol": 0}}, "with pure p spin": {"all_electron_a_in_HSE06_MHz": -118, "VASP's_error_percent": {"HSE06": 4, "r²SCAN": 11, "PBEsol": -4}}, "VASP's_error_in_b_in_HSE06_percent": 0}}, "¹⁷O": {"I": "5/2", "γ/2π_MHz/T": -5.774, "Q_barn": -0.0256, "natural_abundance_percent": 0.038, "tests_on_radicals": {"with s-like spin": {"all_electron_a_in_HSE06_MHz": -275, "VASP's_error_percent": {"HSE06": 3, "r²SCAN": 15, "PBEsol": 6}}, "with pure p spin": {"all_electron_a_in_HSE06_MHz": -58.8, "VASP's_error_percent": {"HSE06": 5, "r²SCAN": 69, "PBEsol": 19}}, "VASP's_error_in_b_in_HSE06_percent": 2}}, "¹¹⁵In": {"I": "9/2", "γ/2π_MHz/T": 9.386, "Q_barn": 0.77, "natural_abundance_percent": 95.71, "tests_on_radicals": {"with s-like spin": {"all_electron_a_in_HSE06_MHz": 3007, "VASP's_error_percent": {"HSE06": -3, "r²SCAN": 0, "PBEsol": 1}}, "with pure p spin": {"all_electron_a_in_HSE06_MHz": -489, "VASP's_error_percent": {"HSE06": -3, "r²SCAN": 2, "PBEsol": -2}}, "VASP's_error_in_b_in_HSE06_percent": 0}}, "⁶⁷Zn": {"I": "5/2", "γ/2π_MHz/T": 2.669, "Q_barn": 0.122, "natural_abundance_percent": 4.1, "tests_on_radicals": {"with s-like spin": {"all_electron_a_in_HSE06_MHz": 577, "VASP's_error_percent": {"HSE06": -2, "r²SCAN": -1, "PBEsol": 0}}, "VASP's_error_in_b_in_HSE06_percent": 3}}, "⁶⁹Ga": {"I": "3/2", "γ/2π_MHz/T": 10.248, "Q_barn": 0.171, "natural_abundance_percent": 60.108, "tests_on_radicals": {"with s-like spin": {"all_electron_a_in_HSE06_MHz": 1783, "VASP's_error_percent": {"HSE06": -1, "r²SCAN": -3, "PBEsol": 0}}, "with pure p spin": {"all_electron_a_in_HSE06_MHz": -310, "VASP's_error_percent": {"HSE06": 22, "r²SCAN": 31, "PBEsol": 5}}, "VASP's_error_in_b_in_HSE06_percent": -2}}}, "about_the_shells": "No symmetry was imposed on the runs. The approximate point group has those of the crystal's operations that keep the nearby atoms within 0.07 Å (0.2 Å in a flexible network, if its bonds match), and the main spins and their couplings within 15%, in HSE06 or on a mesh if one was run. Spins and tensors are averaged over it, since the supercell and its k-point often have less symmetry than the defect. Where they split like nuclei by more than that, the group found is too low. A shell is the nuclei of one element that lie about as far from the defect's middle and whose principal values match within about 5% of the largest, by symmetry or by chance. Its values are their mean, and its place, neighbours and axis are those of one of them. Only the defect's own atoms, those with the most spin and the most strongly coupled are given, and none that lies nearly as close to the defect's image in the next cell. The values are for one frozen structure, whose spin can be gathered on fewer atoms than ESR finds. A real centre that hops or tunnels between like distortions shows their average, and one on another of the host's sites may differ.", "approximate_point_group": "Cs", "shells": [{"nucleus": "²⁷Al", "count": 1, "role": "the defect's own", "place_Å": "0.85 0.49 1.47", "from_the_nearest_atom_with_the_most_spin_Å": 5.74, "neighbours": "4 O at 1.75 to 1.84 Å", "spin_on_each_atom": {"HSE06": 0.0, "DD-PBE0": 0.0, "r²SCAN": 0.0, "PBEsol": 0.0}, "isotropic_a_MHz": {"HSE06": -0.01, "DD-PBE0": -0.01, "r²SCAN": -0.02, "PBEsol": -0.14}, "axial_b_MHz": {"HSE06": 0.1, "DD-PBE0": 0.1, "r²SCAN": 0.09, "PBEsol": 0.08}, "principal_values_in_HSE06_MHz": [0.2, -0.13, -0.08], "axis_of_b_in_HSE06": "0.60 0.35 0.72", "quadrupole_coupling_eQVzz/h_MHz": {"HSE06": -2.22, "DD-PBE0": -2.23, "r²SCAN": -2.13, "PBEsol": -2.27}, "η_in_HSE06": 0.44}, {"nucleus": "¹⁷O", "count": 1, "role": "the one with the most spin in HSE06", "place_Å": "-2.65 -1.53 -2.61", "neighbours": "1 Zn at 2.02 Å and 2 In at 2.22 to 2.23 Å", "spin_on_each_atom": {"HSE06": 0.927, "DD-PBE0": 0.928, "r²SCAN": 0.805, "PBEsol": 0.581}, "spin_in_its_sphere_in_HSE06": {"s": 0.013, "p": 0.725}, "isotropic_a_MHz": {"HSE06": -50.6, "DD-PBE0": -50.6, "r²SCAN": -94.6, "PBEsol": -20.8}, "core's_part_of_a_in_HSE06_MHz": 115, "axial_b_MHz": {"HSE06": -133, "DD-PBE0": -133, "r²SCAN": -118, "PBEsol": -83.0}, "principal_values_in_HSE06_MHz": [-317, 82.9, 81.9], "axis_of_b_in_HSE06": "0.80 0.46 0.37", "quadrupole_coupling_eQVzz/h_MHz": {"HSE06": -14.6, "DD-PBE0": -14.6, "r²SCAN": -12.3, "PBEsol": -7.97}, "η_in_HSE06": 0.02}, {"nucleus": "¹¹⁵In", "count": 2, "place_Å": "-2.47 -3.38 -1.38", "from_the_nearest_atom_with_the_most_spin_Å": 2.22, "neighbours": "6 O at 2.10 to 2.28 Å", "spin_on_each_atom": {"HSE06": -0.005, "DD-PBE0": -0.005, "r²SCAN": -0.006, "PBEsol": -0.004}, "spin_in_its_sphere_in_HSE06": {"s": -0.003, "p": -0.005}, "isotropic_a_MHz": {"HSE06": -78.8, "DD-PBE0": -77.3, "r²SCAN": -80.6, "PBEsol": -85.6}, "axial_b_MHz": {"HSE06": -2.14, "DD-PBE0": -2.12, "r²SCAN": -2.43, "PBEsol": -1.71}, "principal_values_in_HSE06_MHz": [-83.1, -77.2, -76.2], "axis_of_b_in_HSE06": "-0.02 0.78 -0.62", "quadrupole_coupling_eQVzz/h_MHz": {"HSE06": 154, "DD-PBE0": 154, "r²SCAN": 140, "PBEsol": 135}, "η_in_HSE06": 0.54}, {"nucleus": "⁶⁷Zn", "count": 1, "place_Å": "-2.46 -1.42 -4.62", "from_the_nearest_atom_with_the_most_spin_Å": 2.02, "neighbours": "5 O at 1.96 to 2.22 Å", "spin_on_each_atom": {"HSE06": 0.006, "DD-PBE0": 0.006, "r²SCAN": 0.022, "PBEsol": 0.042}, "spin_in_its_sphere_in_HSE06": {"s": -0.004, "p": -0.004, "d": 0.014}, "isotropic_a_MHz": {"HSE06": -17.1, "DD-PBE0": -16.9, "r²SCAN": -25.0, "PBEsol": -23.4}, "axial_b_MHz": {"HSE06": 1.88, "DD-PBE0": 1.89, "r²SCAN": 3.75, "PBEsol": 5.91}, "principal_values_in_HSE06_MHz": [-19.1, -18.8, -13.3], "axis_of_b_in_HSE06": "-0.49 -0.28 0.83", "quadrupole_coupling_eQVzz/h_MHz": {"HSE06": -6.7, "DD-PBE0": -6.7, "r²SCAN": -8.92, "PBEsol": -10.4}, "η_in_HSE06": 0.52}, {"nucleus": "⁶⁹Ga", "count": 2, "place_Å": "-4.16 -4.30 -4.54", "from_the_nearest_atom_with_the_most_spin_Å": 3.7, "neighbours": "5 O at 1.87 to 2.17 Å", "spin_on_each_atom": {"HSE06": -0.001, "DD-PBE0": -0.001, "r²SCAN": -0.001, "PBEsol": 0.0}, "isotropic_a_MHz": {"HSE06": -2.84, "DD-PBE0": -2.79, "r²SCAN": -6.37, "PBEsol": -8.23}, "axial_b_MHz": {"HSE06": 0.38, "DD-PBE0": 0.38, "r²SCAN": 0.33, "PBEsol": 0.24}, "principal_values_in_HSE06_MHz": [-3.26, -3.16, -2.09], "axis_of_b_in_HSE06": "0.35 0.76 0.54", "quadrupole_coupling_eQVzz/h_MHz": {"HSE06": 9.51, "DD-PBE0": 9.53, "r²SCAN": 8.8, "PBEsol": 7.8}, "η_in_HSE06": 0.41}, {"nucleus": "¹¹⁵In", "count": 2, "place_Å": "-2.44 2.27 -1.47", "from_the_nearest_atom_with_the_most_spin_Å": 3.97, "neighbours": "6 O at 2.11 to 2.29 Å", "spin_on_each_atom": {"HSE06": 0.0, "DD-PBE0": 0.0, "r²SCAN": 0.0, "PBEsol": 0.0}, "isotropic_a_MHz": {"HSE06": -2.9, "DD-PBE0": -2.81, "r²SCAN": -8.28, "PBEsol": -13.6}, "axial_b_MHz": {"HSE06": 0.25, "DD-PBE0": 0.25, "r²SCAN": 0.23, "PBEsol": 0.18}, "principal_values_in_HSE06_MHz": [-3.19, -3.12, -2.41], "axis_of_b_in_HSE06": "0.08 0.93 0.35", "quadrupole_coupling_eQVzz/h_MHz": {"HSE06": -135, "DD-PBE0": -134, "r²SCAN": -128, "PBEsol": -131}, "η_in_HSE06": 0.37}, {"nucleus": "⁶⁹Ga", "count": 2, "place_Å": "-0.83 -2.39 1.56", "from_the_nearest_atom_with_the_most_spin_Å": 4.63, "neighbours": "5 O at 1.85 to 2.16 Å", "spin_on_each_atom": {"HSE06": 0.0, "DD-PBE0": 0.0, "r²SCAN": 0.0, "PBEsol": 0.0}, "isotropic_a_MHz": {"HSE06": -2.86, "DD-PBE0": -2.76, "r²SCAN": -7.41, "PBEsol": -10.1}, "axial_b_MHz": {"HSE06": 0.25, "DD-PBE0": 0.25, "r²SCAN": 0.37, "PBEsol": 0.47}, "principal_values_in_HSE06_MHz": [-3.16, -3.07, -2.36], "axis_of_b_in_HSE06": "0.25 -0.06 0.97", "quadrupole_coupling_eQVzz/h_MHz": {"HSE06": -16.4, "DD-PBE0": -16.5, "r²SCAN": -15.9, "PBEsol": -16.7}, "η_in_HSE06": 0.79}, {"nucleus": "¹¹⁵In", "count": 1, "place_Å": "-5.83 -3.36 -1.50", "from_the_nearest_atom_with_the_most_spin_Å": 3.83, "neighbours": "6 O at 2.15 to 2.22 Å", "spin_on_each_atom": {"HSE06": 0.0, "DD-PBE0": 0.0, "r²SCAN": 0.0, "PBEsol": 0.0}, "isotropic_a_MHz": {"HSE06": -2.22, "DD-PBE0": -2.26, "r²SCAN": -1.33, "PBEsol": -0.79}, "axial_b_MHz": {"HSE06": 0.39, "DD-PBE0": 0.39, "r²SCAN": 0.4, "PBEsol": 0.3}, "principal_values_in_HSE06_MHz": [-2.65, -2.57, -1.45], "axis_of_b_in_HSE06": "0.83 0.48 -0.27", "quadrupole_coupling_eQVzz/h_MHz": {"HSE06": 148, "DD-PBE0": 148, "r²SCAN": 141, "PBEsol": 143}, "η_in_HSE06": 0.75}], "agreement_between_methods": {"about": "Each is against HSE06. The overlap is 1 − Σ|s − s′|/Σ(|s| + |s′|) over all atoms, and is 1 where their spins are the same. The counts and the mean are over the shells above that have a principal value of 5 MHz or more in HSE06, and the mean is of the changes' sizes, in the principal value whose axis lies nearest to that of HSE06's largest. DD-PBE0 has nearly HSE06's share of exact exchange in this host, so their agreement is little test.", "DD-PBE0": {"overlap_of_the_atoms'_spins": 1.0, "shells_with_the_same_sign_of_a": "3 of 3", "same_strongest_shell": true, "mean_change_in_the_largest_principal_value_percent": 1}, "r²SCAN": {"overlap_of_the_atoms'_spins": 0.87, "shells_with_the_same_sign_of_a": "3 of 3", "same_strongest_shell": true, "mean_change_in_the_largest_principal_value_percent": 22}, "PBEsol": {"overlap_of_the_atoms'_spins": 0.65, "shells_with_the_same_sign_of_a": "3 of 3", "same_strongest_shell": true, "mean_change_in_the_largest_principal_value_percent": 37}}, "host_crystal": {"space_group": "P2/m", "primitive_cell_Å": ["6.6346 0.0248 0.0275", "-1.6479 2.8543 0.0000", "1.6985 0.9806 8.6074"], "supercell_matrix": [[-2, -3, 1], [0, 3, -1], [-1, -3, -1]], "nearest_image_Å": 13.2}, "run_times": ["a rough start in PBEsol or PBEsol+U, an HSE06 relaxation, and the couplings in HSE06 and then in the three other methods, in VASP (167 atoms): 6,198 s on 32 vCPUs (Intel Xeon)."]}